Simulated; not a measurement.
{"formula": "Ti4Ni2O", "space_group": "Fd-3m", "property": "the elastic constants, and the bulk, shear and Young's moduli", "method": {"name": "small strains, starting from the crystal as relaxed in BEEF-vdW", "program": "VASP 6.6.1", "run_in": "BEEF-vdW", "as_run": ["VASP strained the relaxed crystal, in BEEF-vdW."], "in_general": "The cell is strained slightly along each independent direction, its atoms are relaxed, and the elastic constants are read from the stresses, in the ground state's own method and magnetic order. The moduli are Hill's means for a dense polycrystal at 0 K. They say how a perfect crystal gives at first, and nothing of when it yields or breaks. Our DFT code, VASP or ABINIT gives the forces and stresses, and our own scripts fit the constants to them. Outside our DFT code they also relax the atoms, and they correct VASP's stress for its cutoff."}, "notes": ["VASP strained the relaxed crystal, in BEEF-vdW."], "values": {"bulk_modulus_in_GPa": 167, "shear_modulus_in_GPa": 72, "Young's_modulus_in_GPa": 189}, "structure": {"origin_choice": 2, "cell": {"a": 11.36}, "sites": [["Ti", "16c", 0, 0, 0], ["Ti", "48f", 0.4424, 0.125, 0.125], ["Ni", "32e", 0.2118, 0.2118, 0.2118], ["O", "16d", 0.5, 0.5, 0.5]], "relaxed_in": "BEEF-vdW", "starting_structure": "a measured one from the Crystallography Open Database"}, "notes_on_the_results": {"notes": ["Elastic constants in GPa (atoms relaxed under strains of about 2%): C₁₁ = 265, C₁₂ = 118, C₄₄ = 71.0.", "A polycrystal, by Hill's mean: bulk modulus 167 GPa, shear modulus 72.0 GPa, Young's modulus 189 GPa, Poisson's ratio 0.31."]}, "run_times": {"this_calculation": ["The learned potential PET-OMat, finite-difference Hessian to precondition DFT's relaxation, 3 runs (28 atoms): 14 to 17 s each on 4 vCPUs (AMD EPYC), summing to 47 s.", "VASP, BEEF-vdW relaxation in a fixed cell for the elastic constants, 3 runs (28 atoms, 7×7×7 k-mesh, spin-polarised): from 66 min (3 steps) to 7.9 h (5 steps) on 32 vCPUs, summing to 13 h.", "Together these used 420 vCPU-hours."]}}